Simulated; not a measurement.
{"formula": "SrYbAsI", "space_group": "R3m", "property": "band gap", "method": {"name": "HSE06, without phonons or spin–orbit coupling, but for the values that name the coupling", "program": "dft", "known_error": "In our tests on two compounds of divalent ytterbium, HSE06's gap without spin–orbit coupling was 0.3 and 0.85 eV narrower than the measured one."}, "notes": ["The change that spin–orbit coupling makes to the gap is from HSE06 made self-consistent with it.", "HSE06 puts ytterbium's filled 4f levels too high, so a gap that starts from them is too narrow, and far too narrow with the coupling.", "Coordinates of k are in the reciprocal axes of the conventional cell.", "The remaining notes are on the crystal's structure and ground state.", "r²SCAN binds trivalent Yb too weakly, by about 0.6 eV for each Yb atom beyond its usual error, and divalent YbCl₂ by 0.4, in our tests against measurement."], "caution": "The crystal's structure or ground state is in some doubt; see the notes after the results.", "structure": {"cell": {"a": 4.418, "c": 22.502}, "sites": [["Sr", "3a", 0, 0, 0], ["Yb", "3a", 0, 0, 0.4678], ["As", "3a", 0, 0, 0.7408], ["I", "3a", 0, 0, 0.2296]], "relaxed_in": "r²SCAN+rVV10", "starting_structure": "a calculated one from the Open Quantum Materials Database"}, "values": {"band_gap_eV": 1.36, "gap_type": "indirect", "valence_top_at": "Γ", "conduction_bottom_at": "zone-boundary point k = (0, 0.5, 1)", "least_direct_gap_eV": 1.49, "least_direct_gap_at": "zone-boundary point k = (0, 0.5, 1)", "band_gap_with_spin_orbit_eV": 0.9, "least_direct_gap_with_spin_orbit_eV": 0.96}, "ground_state": {"method": "r²SCAN+rVV10", "program": "dft", "energy_above_hull_meV_per_atom": 35, "band_gap_eV": 0.0, "band_gap_with_spin_orbit_eV": 0.0, "magnetic_order": "none"}, "notes_on_the_results": {"notes": ["The structure was relaxed as a metal's, since r²SCAN+rVV10 leaves it no gap.", "The remaining notes are on the crystal's structure and ground state.", "r²SCAN puts ytterbium's filled 4f states too high, which often closes a gap. In that functional the crystal's electrons nearly fill whole bands, so the real one may well be a semiconductor.", "Spin–orbit coupling takes the ground state's density of states at the Fermi level from 0.44 to 5.14 per eV per atom. So large a change may come from a sharp peak, and is then unreliable."]}, "run_times": {"this_property": ["HSE06 single point with band energies (4 atoms, 108 k-points, bands at 2 k-points): 33 s on 16 vCPUs (Intel Xeon).", "r²SCAN+SOC single point with band energies (4 atoms, 256 k-points, with a search for the band edges over many further k-points): 10 s on 16 vCPUs (Intel Xeon).", "HSE06+SOC single point with band energies, 2 runs (4 atoms, 108 k-points): 3.0 min (bands at 2 k-points) and 5.7 min (bands at 5 k-points) on 16 vCPUs (Intel Xeon).", "r²SCAN single point, 3 runs (4 atoms): from 7 s (75 k-points) to 50 s (1,728 k-points) on 4 vCPUs (Intel Xeon), summing to 69 s.", "r²SCAN single point with band energies (4 atoms, 392 k-points, bands at 180 k-points): 46 s on 4 vCPUs (Intel Xeon).", "Together these used 2.6 vCPU-hours."]}}